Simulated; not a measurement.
{"formula": "La4IrPS2", "space_group": "P2/m", "property": "Mössbauer parameters", "of": {"nucleus": "193Ir"}, "method": {"name": "r²SCAN+rVV10", "program": "dft", "known_error": "These runs use's own PAW data, which differ from the ground state's."}, "notes": ["Spin–orbit coupling is left out, which can move the gradients at and beside Ir. In our tests it moved some heavy elements' by next to nothing, and Bi's in Bi₂Se₃ by over half."], "structure": {"cell": {"a": 7.306, "b": 4.177, "c": 7.304, "beta": 108.11}, "sites": [["La", "2m", 0.2426, 0, 0.7644], ["La", "2n", 0.2462, 0.5, 0.2433], ["Ir", "1a", 0, 0, 0], ["P", "1e", 0.5, 0.5, 0], ["S", "1f", 0, 0.5, 0.5], ["S", "1g", 0.5, 0, 0.5]], "relaxed_in": "r²SCAN+rVV10", "starting_structure": "a calculated one from the Alexandria database"}, "values": {"sites": {"Ir": {"isomer_shift_mm_per_s": 3.84, "quadrupole_splitting_mm_per_s": 4.56, "Vzz_1e21_V_per_m2": 29.3, "asymmetry": 0.2, "Vzz_axis": "towards a neighbouring La"}}}, "ground_state": {"method": "r²SCAN+rVV10", "program": "dft", "energy_above_hull_meV_per_atom": 68, "magnetic_order": "none"}, "notes_on_the_results": {"notes": ["The parameters are for atoms at rest. Velocities are for the γ ray of 73 keV. The splitting has the sign of eQVzz, for the ground level's tabulated quadrupole moment Q of +751 mb (Stone, IAEA, INDC(NDS)-0833, 2021).", "By Löwdin's projections in the DFT code, Ir's d orbitals hold 8.16 electrons, and dxy + dx²−y² − (dxz + dyz)/2 − dz² is +0.08, with z along the axis of Vzz. These counts move charge from anions to cations, so they compare only between sites with like neighbours, and to about 0.03 electron. A positive imbalance makes Vzz more positive, but uneven p orbitals, which aren't counted, often outweigh it.", "The isomer shift is against Ir metal, from the density at the nucleus by a straight line that is fitted to the measured shifts of 7 sites. So few sites make the known error itself unsure, and five of them are complex ions, which we calculated in salts of our own choice."]}, "run_times": {"this_property": ["r²SCAN+rVV10 single point with electric field gradients (8 atoms, 1,760 k-points): 1.9 min on 4 vCPUs (Intel Xeon).", "r²SCAN+rVV10 single point with electric field gradients on a coarser k-mesh as a check (8 atoms, 864 k-points): 2.2 min on 4 vCPUs (Intel Xeon).", "r²SCAN+rVV10 single point (8 atoms, 420 k-points): 17 s on 16 vCPUs (AMD EPYC).", "Together these used 21 vCPU-minutes."]}}